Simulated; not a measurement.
{"fragment": "WI2", "formula": "WI2", "face": "tetragonal WSi₂(112)", "about": "Part of a network of reactions for the thermal atomic layer deposition of WSi2 on itself. The slab was cut from the crystal at rev-vdW-DF2's lattice (a = 3.226, c = 7.858 Å), and is 8.4 Å thick, with its lowest 57% of atoms held and Si outermost. In rev-vdW-DF2 it had the lowest surface energy of 19 endings of 9 low-index faces that aren't polar, each in its smallest cell, at chemical potentials midway between those of the film's equilibria with its two neighbouring solids. In rev-vdW-DF2's tests of this slab with Cl, CO and an adatom, a finer k-mesh than the energies' moved an energy of adsorption by up to 0.005 eV (0.3%), a wider cell (where the site was the same) by 0.04 eV (2.4%), and more held layers by 0.09 eV (5.5%), where the percentages are of those energies' mean size. Its outer atoms shift off their symmetric places, in patterns that lie within 0.02 eV a cell of one another. The film is taken to be this form of the crystal, though it may grow in another, or be amorphous.", "method": "Plane-wave PAW DFT. rev-vdW-DF2 made the structures and vibrations, from starts that learned potentials proposed, and r²SCAN+rVV10, optB88-vdW and RPBE are single points on those structures. optB88-vdW is close kin to rev-vdW-DF2, so their agreement shows little, and RPBE has no dispersion, so it binds large fragments too weakly. A star marks what is adsorbed. Each fragment is alone in its cell on a clean face, where a film that grows is crowded and rough. Energies are electronic, with no zero-point energy unless they say so. The slab is W24Si60, with its lowest 48 atoms held, in a cell of 1.24 nm² by 25 Å, with a dipole correction. Its k-mesh is 2×2 shifted for structures and 3×3 for energies, which are extrapolated from a Gaussian smearing of 0.2 eV. Each energy had a search for lower electronic states. rev-vdW-DF2's also tested for a magnet, and the other methods have spin only where it found one. Free molecules and solids were relaxed in rev-vdW-DF2 too, in cells and meshes of their own, and each method has one cutoff for them and the slab. Atoms count as bonded within 1.22 times the sum of their covalent radii plus 0.1 Å, and hollows of different stacking aren't told apart. Wavenumbers are with the slab held still, so by the reduced mass the stretch of a bond to one of its atoms is too low, by up to about half where that atom is much the lighter.", "search": "The learned potential PET-MAD relaxed 112 starts, which were made by docking it at random sites. It then tried 64 changes to the lowest. Another learned potential relaxed 144 more starts. DFT relaxed 3 of the proposed structures.", "known_errors": ["Against 9 binding energies of H, O and small molecules on Ru, Rh and Ir, derived from measurements, the mean absolute error was 0.33 eV (29% of the mean size) in rev-vdW-DF2, 0.49 (43%) in r²SCAN+rVV10, 0.33 (29%) in optB88-vdW and 0.29 (25%) in RPBE. In rev-vdW-DF2, all of them were too strong. RPBE's error is mostly that of NH₃ and two alkanes, which it binds too weakly or not at all. In rev-vdW-DF2, 7 differences between them of over 0.2 eV (0.61 on average) were 25% off, and 100% had the right sign. So rev-vdW-DF2 missed our pass mark (0.2 eV and 25%, with differences under 50% off and 85% right in sign). Trends between faces are barely tested. No measured case had a halogen, a precursor or a large ligand, or was on Mo or a compound.", "In all 26 whole reactions that were checked against tabulated enthalpies (of metal halides, carbonyls and RuO₄), all four methods put the way from the gaseous precursor to the film too far uphill, by a mean 1.6 to 1.9 eV a molecule (47% to 57% of the mean size). Their spread doesn't show this error, and how it's shared among the steps is unknown.", "A random 75 early fragments were searched again, about three times as hard and from another seed. In rev-vdW-DF2 that found a state over 0.1 eV lower (3% of a mean formation energy) in 6 of them, by at most 0.8 eV. The larger ones among them had had about 50 to 65 starts on PET-MAD, where later ones have 112."], "first_starts_that_became_something_else_on_PET-MAD": {"WI* + I*": 4}, "formation_energy_eV": {"reaction": "W(solid) + 2 HI(g) → WI2* + H2(g)", "rev-vdW-DF2": -2.73, "r²SCAN+rVV10": -3.02, "optB88-vdW": -2.79, "RPBE": -2.1, "range": "0.92 eV, 35% of their mean size (0.29 eV without RPBE)", "signs": "agree"}, "in_rev-vdW-DF2": {"bonded": "W to 5 Si and 2 W; I to 1 Si (×2)", "bonds_to_the_slab_Å": {"W1–Si(s)": [2.49, 2.5, 2.5, 2.51, 2.54], "W1–W(s)": [3.24, 3.25], "I2–Si(s)": [2.7], "I3–Si(s)": [2.7]}, "own_bonds_Å": {"W1–I2": 2.87, "W1–I3": 2.87}, "bader_charge_e": -0.53, "bader_charges_e": {"W1": 0.22, "I2": -0.37, "I3": -0.37}, "work_function_eV": {"clean": 4.63, "with_it": 4.66}, "d_band_centre_of_the_bonded_atoms_when_clean_eV": -0.31, "largest_move_of_a_slab_atom_Å": 0.25, "wavenumbers_cm-1": "27 35 45 68 100 105 153 154 187", "poses_and_their_eV_above_it_on_the_structures_mesh": [["W to 5 Si and 2 W; I to 1 Si (×2)", 0.0], ["W to 5 Si and 2 W; I to 1 Si", 0.06]], "structure_Å": "W1 0.00 0.00 0.71; I2 -1.83 0.96 2.70; I3 0.97 -1.83 2.69; Si(s) 0.03 0.05 -1.80; W(s) 2.50 -0.73 -1.21; W(s) -0.77 2.51 -1.21; Si(s) -1.58 -1.58 -0.49; Si(s) 1.59 1.60 -0.34; Si(s) 0.87 -2.25 0.03; Si(s) -2.24 0.86 0.03"}, "doubts": ["Some of these results are doubtful; see the notes after them."], "notes_on_the_results": {"doubts": ["In DFT 1 of its 3 starts didn't stay whole, and the lowest of those became WI* + I*, so this minimum may be a high and short-lived one, whose energy is no guide to how strongly the face binds it."]}, "run_times": ["a search for a fragment's poses with the learned potential PET-MAD (87 atoms): 609 s on 16 vCPUs (Intel Xeon).", "relaxations with a learned potential, and not DFT (87 atoms): 19 s on one shared H100.", "rev-vdW-DF2 relaxation of a slab, 4 runs (84 to 87 atoms): 26 to 328 s each on 16 vCPUs (AMD EPYC, Intel Xeon).", "rev-vdW-DF2 single point on a slab, with a search for lower electronic states, 4 runs (84 to 87 atoms): 16 to 318 s each on 16 vCPUs (AMD EPYC).", "r²SCAN+rVV10 single point on a slab, with a search for lower electronic states, 2 runs (84 to 87 atoms): 82 to 373 s each on 16 vCPUs (AMD EPYC, Intel Xeon).", "optB88-vdW single point on a slab, with a search for lower electronic states, 2 runs (84 to 87 atoms): 29 s each on 16 vCPUs (AMD EPYC).", "RPBE single point on a slab, with a search for lower electronic states, 2 runs (84 to 87 atoms): 19 to 77 s each on 16 vCPUs (AMD EPYC, Intel Xeon).", "rev-vdW-DF2 force constants of an adsorbate by finite differences in the DFT code (87 atoms): 750 s on 16 vCPUs (Intel Xeon)."]}